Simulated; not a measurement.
{"formula": "In3AlAs4", "space_group": "P-43m", "property": "a dopant's or impurity's charge states, levels and formation energy", "of": {"defect": "Rh on In's site"}, "series": ["Guests on In's site in In3AlAs4 (P-43m)", "Rh on In's site in different crystals"], "results": {"r²SCAN+rVV10": {"method": {"name": "r²SCAN+rVV10 supercell at one k-point, searched from several starting structures in PBEsol, corrected for its size, and set against HSE06's band edges, with the energies of the states that are stable or nearly so from a larger supercell of 96 atoms at four k-points", "program": "VASP 6.6.1 for the supercells and the alignment of the band edges, and our DFT code for the host's permittivities, gap in HSE06 and competing phases, with our own scripts for the search, the relaxations and the size correction", "known_error": "As it's run here, against 33 measured levels of 4d and 5d metals on a site (21 in Si or Ge), this method was 0.18 eV off on average, or 14% of the gap (35% at worst), and mostly too high, where guessing mid-gap is 26% off. Any that it didn't find in the gap (5) count as at its edge. That passed our mark. The tests of the method as it's run here weren't blind: the calculation, and our rules for which values count, were refined after results on those cases had been seen, though nothing was fitted to them. Formation energies were checked only for 8 interstitial 3d metals in Si, and were 0.43 eV (16%) from measured ones on average, and mostly too low.", "formation_energies": "They are VASP's, all raised by 0.03 eV, which is our DFT code's difference from it on single points at a charge of 0, each with its own elements. That is because VASP's PAW files here are lighter."}, "values": {"host_band_gap_in_HSE06_eV": 1.04, "stable_charges": [2, 1, 0, -1], "transition_levels": [{"charges": "+2/+1", "above_valence_band_eV": 0.13, "below_conduction_band_eV": 0.9}, {"charges": "+1/0", "above_valence_band_eV": 0.41, "below_conduction_band_eV": 0.62}, {"charges": "0/-1", "above_valence_band_eV": 0.96, "below_conduction_band_eV": 0.08}], "formation_energy_with_fermi_level_at_valence_band_top_eV": {"+3": 2.96, "+2": 2.16, "+1": 2.29, "0": 2.71, "-1": 3.66, "-2": 5.1}, "formation_energy_with_fermi_level_in_mid_gap_eV": 2.71, "growth_for_these_energies": {"favours_the_defect": "most", "chemical_potentials_from_elements_at_0_K_eV": {"Rh": -1.31, "In": -0.5}, "in_equilibrium_with": ["the phases into which the crystal would decompose, in its place", "solid InAs from the Materials Project", "solid RhAs₃ from the Materials Project", "solid AlAs from the Materials Project", "solid RhAl from the Materials Project"]}, "unpaired_electrons": {"+2": 0, "+1": 1, "0": null, "-1": null}, "capture_of_a_carrier": {"check_of_the_relaxation_energy": {"method": "r²SCAN+rVV10 in VASP, on its own structures, corrected for each cell's size", "in_the_first_supercell_at_one_k_point_eV": 0.19, "in_96_atoms_with_four_k_points_eV": 0.14}, "charge_before": 1, "captures": "electron", "zero_phonon_line_eV": 0.62, "relaxation_energy_eV": 0.19, "mean_phonon_energy_meV": 22, "huang_rhys_factor": 8.3, "classical_barrier_to_nonradiative_capture_eV": 0.26, "emission_peak_if_radiative_eV": 0.44, "emission_width_at_300_K_eV": 0.24}}, "bader_charges": {"method": "Bader's partition of r²SCAN+rVV10's density in our DFT code, on VASP's structures and spins, in units of e. They are usually much smaller than formal charges.", "by_the_cell's_charge": {"+2": {"guest": -0.04, "atom_that_it_replaces": 0.84, "nearest_neighbours": [{"element": "As", "count": 4, "mean_charge": -0.74, "in_the_perfect_crystal": -1.15}]}, "+1": {"guest": -0.02, "atom_that_it_replaces": 0.84, "nearest_neighbours": [{"element": "As", "count": 4, "mean_charge": -0.82, "in_the_perfect_crystal": -1.15}]}, "0": {"guest": 0.01, "atom_that_it_replaces": 0.84, "nearest_neighbours": [{"element": "As", "count": 4, "mean_charge": -0.91, "in_the_perfect_crystal": -1.15}]}, "−1": {"guest": 0.02, "atom_that_it_replaces": 0.84, "nearest_neighbours": [{"element": "As", "count": 4, "mean_charge": -0.98, "in_the_perfect_crystal": -1.15}]}}}, "second_code": {"method": "Our DFT code repeated the stable states in r²SCAN+rVV10 as single points on VASP's structures and spins, with its own PAW files and its own energies of the elements. It then searched each for a lower electronic state, with the spin free and the atoms held. The structures, the band edges, any change in a larger supercell and any hydrogen-like estimate are taken from the first calculation, so those aren't checked.", "levels_above_valence_band": {"(+2/+1)": {"VASP_eV": 0.13, "dft_eV": 0.13, "difference_as_percent_of_the_gap": -0.2}, "(+1/0)": {"VASP_eV": 0.41, "dft_eV": 0.41, "difference_as_percent_of_the_gap": -0.4}, "(0/−1)": {"VASP_eV": 0.96, "dft_eV": 0.95, "difference_as_percent_of_the_gap": -1.1}}, "formation_energy_from_the_elements_in_mid_gap": {"VASP_eV": 1.86, "dft_eV": 1.89, "difference_as_percent": 1.4}, "search_by_charge": {"+2": "It found no state more than 0.05 eV lower.", "+1": "It found no state more than 0.05 eV lower.", "0": "It found no state more than 0.05 eV lower.", "−1": "It found no state more than 0.05 eV lower."}}, "g0w0": {"method": "Our DFT code ran G₀W₀ from r²SCAN, without spin–orbit coupling, on the host's own cell, with a k-mesh of 3×3×3, and on the defect's closed shells, with the supercell's 48 sites and one k-point. A closed shell's quasiparticle gives the level with the atoms held, and our own code corrects that for the cell's size, taking its charge as a point. VASP's energy of the relaxation that follows is added where an electron leaves, and subtracted where one arrives. A level that takes several electrons at once is the mean of its steps. These levels weren't converged in the cell's size or checked against measurements, and a d or f level can depend strongly on the functional from which G₀W₀ starts.", "host's_gap_eV": 1.07, "levels": {"(+2/+1)": {"r²SCAN+rVV10's_level_as_percent_of_HSE06's_gap": 13, "G₀W₀'s_level_above_its_valence_band_eV": 0.15, "as_percent_of_its_gap": 14, "steps": [{"from_charge": 2, "to_charge": 1, "G₀W₀'s_level_with_the_atoms_held_eV": 0.17, "r²SCAN+rVV10's_relaxation_energy_eV": 0.13, "change_in_a_larger_supercell_eV": 0.11}]}}}}, "HSE06": {"method": {"name": "HSE06 supercell at one k-point, with the atoms relaxed from where r²SCAN+rVV10 left them after a search in PBEsol, and corrected for its size, with r²SCAN+rVV10's changes of energy in a larger supercell of 96 atoms at four k-points", "program": "Our DFT code, after the semilocal runs in VASP 6.6.1, with our own scripts for the search, the relaxations and the size correction", "known_error": "As it's run here, against 33 measured levels of 4d and 5d metals on a site (21 in Si or Ge), this method was 0.12 eV off on average, or 10% of the gap (32% at worst), and mostly too high, where guessing mid-gap is 26% off. Any that it didn't find in the gap (6) count as at its edge. That passed our mark. The tests of the method as it's run here weren't blind: the calculation, and our rules for which values count, were refined after results on those cases had been seen, though nothing was fitted to them."}, "values": {"host_band_gap_eV": 1.04, "stable_charges": [2, 1, 0, -1], "transition_levels": [{"charges": "+2/+1", "above_valence_band_eV": 0.02, "below_conduction_band_eV": 1.02}, {"charges": "+1/0", "above_valence_band_eV": 0.31, "below_conduction_band_eV": 0.73}, {"charges": "0/-1", "above_valence_band_eV": 0.87, "below_conduction_band_eV": 0.17}], "capture_of_a_carrier": {"check_of_the_relaxation_energy": {"method": "r²SCAN+rVV10 in VASP, on its own structures, corrected for each cell's size", "in_the_first_supercell_at_one_k_point_eV": 0.19, "in_96_atoms_with_four_k_points_eV": 0.14}, "charge_before": 1, "captures": "electron", "zero_phonon_line_eV": 0.73, "relaxation_energy_eV": 0.2, "mean_phonon_energy_meV": 23, "huang_rhys_factor": 8.6, "classical_barrier_to_nonradiative_capture_eV": 0.36, "emission_peak_if_radiative_eV": 0.53, "emission_width_at_300_K_eV": 0.24}}}, "DD-RSH-CAM": {"method": {"name": "DD-RSH-CAM supercell at one k-point, with the atoms relaxed from where r²SCAN+rVV10 left them after a search in PBEsol, and corrected for its size, with r²SCAN+rVV10's changes of energy in a larger supercell of 96 atoms at four k-points", "program": "Our DFT code, after the semilocal runs in VASP 6.6.1, with our own scripts for the search, the relaxations and the size correction", "known_error": "As it's run here, against 31 measured levels of 4d and 5d metals on a site (21 in Si or Ge), this method was 0.17 eV off on average, or 13% of the gap (32% at worst), and mostly too high, where guessing mid-gap is 25% off. Any that it didn't find in the gap (6) count as at its edge. That passed our mark. It gave no value for 2 more. The tests of the method as it's run here weren't blind: the calculation, and our rules for which values count, were refined after results on those cases had been seen, though nothing was fitted to them."}, "values": {"host_band_gap_eV": 1.15, "stable_charges": [2, 1, 0, -1], "transition_levels": [{"charges": "+2/+1", "above_valence_band_eV": 0.02, "below_conduction_band_eV": 1.14}, {"charges": "+1/0", "above_valence_band_eV": 0.25, "below_conduction_band_eV": 0.91}, {"charges": "0/-1", "above_valence_band_eV": 0.76, "below_conduction_band_eV": 0.39}]}}}, "formation_energy_from_the_elements_in_mid_gap": {"about": "The guest comes from its element at 0 K, and any atom that it replaces returns to its own, so no compound limits their chemical potentials. The Fermi level is in the middle of HSE06's gap, and each method has its own lowest charge there. The elements have r²SCAN's structures and magnetic orders in each method, but for weak moments and moves worth under 0.05 eV, and any change that r²SCAN found in a larger supercell is added in each. Unless it's noted otherwise, the r²SCAN and rev-vdW-DF2 values are VASP's, shifted by our DFT code's difference from it on single points in r²SCAN. The HSE06 value comes from the same code and supercells as its levels, with no dispersion forces. The rev-vdW-DF2 value comes from single points in VASP on r²SCAN's structures and spins, at each charge within 0.5 eV of the lowest in r²SCAN. HSE06's and rev-vdW-DF2's formation energies haven't been checked against measurements. The charge in mid-gap is 0 in r²SCAN+rVV10, 0 in HSE06, +1 in rev-vdW-DF2. HSE06's value rests on elemental Rh, and a hybrid is poorly suited to a metal with partly filled d bands.", "r²SCAN+rVV10": {"program": "VASP, shifted towards our DFT code", "charge": 0, "energy_eV": 1.89}, "HSE06": {"program": "our DFT code", "charge": 0, "energy_eV": 1.45, "by_charge_with_fermi_level_at_valence_band_top_eV": {"+2": 1.11, "+1": 1.14, "0": 1.45, "−1": 2.31}}, "rev-vdW-DF2": {"program": "VASP, shifted towards our DFT code", "charge": 1, "energy_eV": 1.51}, "agreement": {"on_the_sign": "they agree", "spread_eV": 0.44, "spread_as_percent_of_the_mean_size": 27}}, "explaining_quantities": {"about": "These are for the first supercell, and the charges that came out stable, except those whose energy is only an estimate. Each functional relaxes from the last one's structure, and stops once it's predicted to gain under 8 meV more (16 in r²SCAN, after its first step), so distances may be a few hundredths of an Å off its own minimum, or still the last one's. One k-point can split bonds that should be equal, by as much as 6% for a soft centre in a narrow gap, and so a splitting of that size doesn't show a real distortion. A guest's move off its site may be false too. Orbitals are Kohn–Sham ones at the supercell's one k-point, which misses the band edges, and count from that functional's own valence-band top with no correction for the cell's charge, so they aren't transition levels. The nearest atoms needn't all be bonded.", "host_band_edges_on_r²SCAN+rVV10's_structure_with_the_mean_potentials_aligned": {"r²SCAN+rVV10": {"valence_band_top_eV": 0.0, "conduction_band_bottom_eV": 0.74}, "HSE06": {"valence_band_top_eV": -0.17, "conduction_band_bottom_eV": 0.87}}, "host_static_permittivity_in_r²SCAN_principal_values": [13.6, 13.6, 13.6], "r²SCAN+rVV10": {"moments_and_shares": "within VASP's atomic spheres", "nearest_atoms_of_the_replaced_atom_Å": {"As": [2.62, 2.62, 2.62, 2.63]}, "by_charge": {"+2": {"nearest_atoms_Å": {"As": [2.38, 2.38, 2.39, 2.4]}, "guest_off_its_site_Å": 0.02, "largest_move_of_a_host_atom_Å": 0.26, "the_cell's_moment_μB": 0, "highest_filled_orbital": {"eV": -0.46, "percent_on_the_guest": 14}, "lowest_empty_orbital": {"eV": 0.23, "percent_on_the_guest": 42}}, "+1": {"nearest_atoms_Å": {"As": [2.4, 2.4, 2.41, 2.41]}, "guest_off_its_site_Å": 0.04, "largest_move_of_a_host_atom_Å": 0.27, "the_cell's_moment_μB": 1, "moment_on_the_guest_μB": 0.43, "highest_filled_orbital": {"eV": 0.04, "percent_on_the_guest": 38}, "lowest_empty_orbital": {"eV": 0.43, "percent_on_the_guest": 44}}, "0": {"is_settled": false, "nearest_atoms_Å": {"As": [2.42, 2.42, 2.43, 2.43]}, "guest_off_its_site_Å": 0.01, "largest_move_of_a_host_atom_Å": 0.24, "the_cell's_moment_μB": 2, "moment_on_the_guest_μB": 0.93, "highest_filled_orbital": {"eV": 0.19, "percent_on_the_guest": 40}, "lowest_empty_orbital": {"eV": 0.69, "percent_on_the_guest": 42}}, "-1": {"is_settled": false, "nearest_atoms_Å": {"As": [2.44, 2.44, 2.44, 2.44]}, "guest_off_its_site_Å": 0.0, "largest_move_of_a_host_atom_Å": 0.19, "the_cell's_moment_μB": 3, "moment_on_the_guest_μB": 1.42, "highest_filled_orbital": {"eV": 0.53, "percent_on_the_guest": 40}, "lowest_empty_orbital": {"eV": 1.12, "percent_on_the_guest": 59}}}}, "HSE06": {"moments_and_shares": "Hirshfeld's and Voronoi's, in our DFT code", "nearest_atoms_of_the_replaced_atom_Å": {"As": [2.62, 2.62, 2.62, 2.63]}, "by_charge": {"+2": {"no_atom_moved_in_this_functional": true, "nearest_atoms_Å": {"As": [2.38, 2.38, 2.39, 2.4]}, "guest_off_its_site_Å": 0.02, "largest_move_of_a_host_atom_Å": 0.26, "the_cell's_moment_μB": 0, "highest_filled_orbital": {"eV": -0.55, "percent_on_the_guest": 4}, "lowest_empty_orbital": {"eV": 0.52, "percent_on_the_guest": 28}}, "+1": {"no_atom_moved_in_this_functional": true, "nearest_atoms_Å": {"As": [2.4, 2.4, 2.41, 2.41]}, "guest_off_its_site_Å": 0.04, "largest_move_of_a_host_atom_Å": 0.27, "the_cell's_moment_μB": 1, "moment_on_the_guest_μB": 0.47, "highest_filled_orbital": {"eV": -0.11, "percent_on_the_guest": 19}, "lowest_empty_orbital": {"eV": 0.75, "percent_on_the_guest": 29}}, "0": {"no_atom_moved_in_this_functional": true, "nearest_atoms_Å": {"As": [2.42, 2.42, 2.43, 2.43]}, "guest_off_its_site_Å": 0.01, "largest_move_of_a_host_atom_Å": 0.24, "the_cell's_moment_μB": 2, "moment_on_the_guest_μB": 1.01, "highest_filled_orbital": {"eV": 0.03, "percent_on_the_guest": 21}, "lowest_empty_orbital": {"eV": 1.02, "percent_on_the_guest": 29}}, "-1": {"nearest_atoms_Å": {"As": [2.46, 2.46, 2.46, 2.46]}, "guest_off_its_site_Å": 0.0, "largest_move_of_a_host_atom_Å": 0.17, "the_cell's_moment_μB": 3, "moment_on_the_guest_μB": 1.61, "highest_filled_orbital": {"eV": 0.36, "percent_on_the_guest": 23}, "lowest_empty_orbital": {"eV": 1.62, "percent_on_the_guest": 43}}}}, "DD-RSH-CAM": {"moments_and_shares": "Hirshfeld's and Voronoi's, in our DFT code", "nearest_atoms_of_the_replaced_atom_Å": {"As": [2.62, 2.62, 2.62, 2.63]}, "by_charge": {"+2": {"nearest_atoms_Å": {"As": [2.37, 2.37, 2.38, 2.38]}, "guest_off_its_site_Å": 0.02, "largest_move_of_a_host_atom_Å": 0.27, "the_cell's_moment_μB": 0, "highest_filled_orbital": {"eV": -0.54, "percent_on_the_guest": 2}, "lowest_empty_orbital": {"eV": 0.63, "percent_on_the_guest": 26}}, "+1": {"nearest_atoms_Å": {"As": [2.39, 2.4, 2.4, 2.4]}, "guest_off_its_site_Å": 0.04, "largest_move_of_a_host_atom_Å": 0.27, "the_cell's_moment_μB": 1, "moment_on_the_guest_μB": 0.6, "highest_filled_orbital": {"eV": -0.18, "percent_on_the_guest": 15}, "lowest_empty_orbital": {"eV": 0.78, "percent_on_the_guest": 26}}, "0": {"nearest_atoms_Å": {"As": [2.43, 2.43, 2.44, 2.44]}, "guest_off_its_site_Å": 0.01, "largest_move_of_a_host_atom_Å": 0.24, "the_cell's_moment_μB": 2, "moment_on_the_guest_μB": 1.22, "highest_filled_orbital": {"eV": -0.08, "percent_on_the_guest": 15}, "lowest_empty_orbital": {"eV": 0.98, "percent_on_the_guest": 25}}, "-1": {"nearest_atoms_Å": {"As": [2.47, 2.47, 2.47, 2.47]}, "guest_off_its_site_Å": 0.01, "largest_move_of_a_host_atom_Å": 0.16, "the_cell's_moment_μB": 3, "moment_on_the_guest_μB": 1.8, "highest_filled_orbital": {"eV": 0.23, "percent_on_the_guest": 18}, "lowest_empty_orbital": {"eV": 1.86, "percent_on_the_guest": 43}}}}}, "structure": {"host": {"relaxed_in": "r²SCAN+rVV10", "relaxed_by": "our DFT code", "cell": {"a": 5.973}, "sites": [["In", "3c", 0, 0.5, 0.5], ["Al", "1a", 0, 0, 0], ["As", "4e", 0.2392, 0.2392, 0.2392]], "starting_structure": "an ordered model of a disordered alloy, made by putting other elements into a structure from the Materials Project or the Crystallography Open Database and relaxing it with the learned potential PET-OMat"}, "defect_in_r²SCAN+rVV10": {"supercell_vectors_Å": [[-5.973, -5.973, 5.973], [-5.973, 5.973, 5.973], [-5.973, 0.0, -11.945]], "the_16_nearest_atoms_from_the_guest_by_charge_Å": {"+2": [["As", 1.3, 1.41, 1.41], ["As", -1.28, 1.4, -1.43], ["As", 1.31, -1.41, -1.42], ["As", -1.31, -1.42, 1.42], ["Al", 0.08, -2.95, 2.94], ["Al", -0.06, -2.95, -2.96], ["In", -2.95, -2.97, -0.06], ["In", -2.97, 2.95, 0.03], ["Al", -0.05, 2.96, 2.96], ["In", 2.97, -2.96, 0.04], ["Al", 0.07, 2.96, -2.98], ["In", -2.96, 0.03, 2.98], ["In", 3.0, 2.95, -0.05], ["In", 3.0, -0.06, 2.95], ["In", -2.98, -0.05, -2.98], ["In", 2.98, 0.03, -3.0]], "+1": [["As", 1.21, 1.43, 1.5], ["As", -1.28, 1.4, -1.47], ["As", 1.26, -1.37, -1.53], ["As", -1.34, -1.34, 1.49], ["In", 2.86, -2.87, 0.02], ["In", -2.93, -2.87, -0.04], ["In", 2.89, 2.92, -0.01], ["In", -2.95, 2.92, 0.0], ["Al", 0.0, -2.91, 2.98], ["In", 2.93, 0.0, 2.99], ["Al", -0.06, -2.93, -3.02], ["Al", 0.04, 2.97, -2.99], ["In", -2.99, -0.01, -3.0], ["Al", -0.09, 2.99, 3.0], ["In", 2.95, 0.04, -3.04], ["In", -3.01, 0.04, 3.02]], "0, not settled": [["As", 1.22, 1.48, 1.47], ["As", -1.22, 1.48, -1.48], ["As", 1.26, -1.47, -1.48], ["As", -1.25, -1.47, 1.48], ["In", -2.89, -2.95, -0.01], ["In", -2.9, 2.94, -0.02], ["In", -2.9, 0.01, -2.95], ["In", 2.9, -2.95, 0.0], ["In", 2.91, 0.01, 2.94], ["In", 2.92, 2.94, 0.01], ["In", -2.9, -0.01, 2.96], ["In", 2.91, -0.01, -2.97], ["Al", 0.01, -2.99, -3.01], ["Al", -0.04, 3.0, 3.0], ["Al", 0.0, -2.99, 3.01], ["Al", 0.05, 3.0, -3.0]], "-1, not settled": [["As", 1.31, 1.45, 1.45], ["As", -1.31, 1.45, -1.46], ["As", 1.31, -1.46, -1.45], ["As", -1.31, -1.46, 1.45], ["In", -2.94, 2.94, -0.03], ["In", 2.95, 2.94, 0.02], ["In", 2.95, 0.02, 2.94], ["In", -2.94, -0.04, 2.95], ["In", -2.94, 0.02, -2.95], ["In", -2.94, -2.96, 0.03], ["Al", 0.01, 2.95, 2.95], ["In", 2.94, -2.96, -0.04], ["In", 2.94, -0.04, -2.96], ["Al", 0.0, 2.95, -2.95], ["Al", 0.02, -2.96, -2.96], ["Al", -0.01, -2.96, 2.96]]}}}, "notes": {"on all the methods": ["Charges from +4 to −4 were calculated, in a supercell of 48 atoms whose images lie 10.3 Å apart. There, at one mean-value k-point, away from Γ, VASP relaxed 61 defect structures with PBEsol, and then, with r²SCAN+rVV10, the best at each charge that the defect held. A relaxation stops, often at its first step in the second functional, once it is predicted to gain under 4 meV more in the first or 8 meV in the second (16 after its first step), and that gain is counted. One that runs out of steps may have up to 50 meV left. The size correction (after Kumagai and Oba) uses a static permittivity of 13.6. Of the structures in PBEsol, 20 began from random distortions, at charges of +2, +1, 0, −1 and −2. Where PBEsol left other forms near the best there, the lowest few were relaxed in r²SCAN+rVV10 too. That stage found no clearly lower state that is counted.", "An electron that might trap itself beside it wasn't sought.", "Only the nearest neighbours are listed, so longer bonds may be left out.", "Every value leaves out spin–orbit coupling, which in r²SCAN+rVV10 narrows the host's gap by 0.10 eV (14%).", "The host was relaxed with its symmetry kept. On a coarser k-mesh that both codes took, VASP's gap with the supercell's PAW files differs from our DFT code's in HSE06 by −0.013 eV (−1.3%), and in DD-RSH-CAM by −0.074 eV (−6.4%). The conduction-band bottom is set by our DFT code's gap, so depths below it from VASP's cells would change by as much against VASP's own.", "DD-RSH-CAM's share of exact exchange comes from the electronic permittivity in r²SCAN, and wasn't made self-consistent. Fitted to the screening in the random-phase approximation on r²SCAN's bands, its inverse range is 1.17 Å⁻¹.", "The search can still miss a lower structure. In 91 settled defects of a random sample, twelve further random starting structures at each charge that they held lowered the least energy at some Fermi level by over 0.1 eV in 11, in r²SCAN's first supercell. The median of those falls was 0.4 eV (17% of the gap), and the largest 1.9 eV. Counting unstable charges too, 27 of 424 states fell by over 0.1 eV. This record's values include no such further random structures.", "To scale any error here, 0.1 eV is 9.6% of this crystal's gap in HSE06. The tests and other runs of ours that the methods' notes cite mostly used earlier builds of the programs."], "on r²SCAN+rVV10": ["Aligned by the mean electrostatic potential, HSE06's valence-band top lies 0.17 eV below r²SCAN+rVV10's, and its conduction-band bottom 0.13 eV above r²SCAN+rVV10's, whose gap is 0.74 eV with the supercell's settings. Unless it is said below, a deep level stays put while those edges move, so its depth changes by that edge's shift.", "With r²SCAN+rVV10, VASP also relaxed the states that are stable or nearly so in a larger supercell, of 96 atoms whose images lie 14.6 Å apart, and corrected them likewise. That changed their energies by −0.37 eV at +2, −0.26 eV at +1, −0.21 eV at 0 and −0.11 eV at −1. In that cell they and the perfect crystal were last relaxed with four k-points in place of one, which by itself changed their energies by up to 0.02 eV. The results include those changes, while the structures and the relaxation that follows a capture are the first cell's. Any other charge takes the change of the nearest one that was repeated. Counting from the valence-band top, the first cell alone gave (+2/+1) at 0.02 eV; (+1/0) at 0.37 eV; (0/−1) at 0.86 eV. A still larger cell might move (+2/+1), (0/−1) and the formation energy by up to as much again, either way.", "At a charge of 0, with two unpaired electrons and 66% of the atoms' spin on one Rh, it has 4 As at 2.43 Å, where In had 4 As at 2.63 Å. At a charge of −1, with three unpaired electrons and 67% of the atoms' spin on one Rh, it has 4 As at 2.44 Å, where In had 4 As at 2.63 Å. At a charge of +1, with one unpaired electron and 62% of the atoms' spin on one Rh, it has 4 As at 2.40 Å, where In had 4 As at 2.63 Å. At a charge of +2, it has 4 As at 2.39 Å, where In had 4 As at 2.63 Å.", "These energies put the crystal 8 meV per atom above its competing phases of other formulas, which is within the functional's error, so it is taken as level with them, which narrows the chemical potentials' range or fixes them.", "At a charge of +1 the defect can capture an electron from the conduction-band bottom, which frees 0.62 eV. The atoms then move, by 3.5 amu^½ Å in mass-weighted distance, and give 0.19 eV to phonons, so the emission peaks at 0.44 eV. Of that relaxation, 0.03 eV is the correction for the cell's size, mostly for the ions' polarisation beyond it. The motion and its forces are only those within the cell. By the forces that set off that motion, the phonons' mean energy is 22 meV, and so the Huang–Rhys factor is 8.3. That makes the band 0.15 eV wide at half its height in the cold, and 0.24 eV at 300 K. The two states' parabolas cross 0.26 eV up, which is the classical barrier to capture without light. Any error in HSE06's gap passes into these energies. Stiff modes rule the phonons' mean energy, so the Huang–Rhys factor is a lower bound. This isn't the light of a transition within Rh's own d or f shells, which wasn't calculated. In our tests of an earlier version of this method in GaN, emission peaks were 0.15 to 0.9 eV too low, or 4 to 26% of its gap.", "Where Rh has a partly filled d or f shell, its levels are less sure, since r²SCAN misplaces such a shell. The spin isn't settled, since in the first supercell, with no unpaired electrons the charge of 0 lies only about 0.04 eV higher than with two; and with one unpaired electron the charge of −1 lies only about 0.02 eV higher than with three. That near the valence-band top, and at so high a charge, (+2/+1) may not lie in the gap at all, given the error of the correction for the cell's size.", "With the Fermi level at the valence-band top, the formation energy is 3.91 eV at a charge of +4, 7.17 eV at −3 and 9.45 eV at −4. By these runs those charges are never stable, and in a larger cell the defect may not keep them.", "At a charge of +3 and −2, where it isn't stable, the last carriers may be the band's own, which only so small a cell holds near the defect. The level (+2/+1) lies inside r²SCAN's own valence band, and would leave the gap if it moved with that edge to HSE06's. The level (0/−1) lies inside r²SCAN's own conduction band, and would leave the gap if it moved with that edge to HSE06's. The level (0/−1) lies so near the conduction-band bottom that the charge −1 may not be stable.", "The chemical potentials rest on energies at 0 K in r²SCAN+rVV10, by our DFT code, of the elements, the host and any competing phases, each relaxed within its symmetry and searched for lower magnetic states in small cells. Those phases were picked from lists of known and predicted crystals by earlier calculations and learned potentials' estimates, so one may have been missed. Unmeasured cells that seem to be only the host with a little of the guest weren't counted."], "on HSE06": ["Our DFT code then relaxed the perfect cell and twelve of the defect's structures in HSE06, on the same lattice but without dispersion forces. The perfect cell's atoms hardly moved. The valence-band top and the gap of 1.04 eV are HSE06's by our DFT code for the crystal's own cell, whose atoms were relaxed likewise, but on a k-mesh and with its symmetry kept. That hardly changed the gap.", "At each structure's end our DFT code searched for a lower electronic state, with the net spin free. The atoms were held in that search, so it can miss a state that is lower only once they have moved. For the states that count it found none more than 0.03 eV lower.", "With r²SCAN+rVV10, VASP also relaxed the states that are stable or nearly so in a larger supercell, of 96 atoms whose images lie 14.6 Å apart, and corrected them likewise. That changed their energies by −0.37 eV at +2, −0.26 eV at +1, −0.21 eV at 0 and −0.11 eV at −1. In that cell they and the perfect crystal were last relaxed with four k-points in place of one, which by itself changed their energies by up to 0.02 eV. HSE06 wasn't run in that cell, and its energies at those charges are given the same changes. A still larger cell might move a level by up to as much again, either way. Any other charge takes the change of the nearest one that was repeated.", "As the Fermi level rises through the gap, the defect's charge goes from +2 to +1, then 0, then −1. (+2/+1) lies 0.02 eV above the valence-band top and 1.02 eV below the conduction-band bottom. (+1/0) lies 0.31 eV above the valence-band top and 0.73 eV below the conduction-band bottom. (0/−1) lies 0.87 eV above the valence-band top and 0.17 eV below the conduction-band bottom.", "Counting from the valence-band top, the study from r²SCAN+rVV10's energies, in the same gap, has (+2/+1) at 0.13 eV; (+1/0) at 0.41 eV; (0/−1) at 0.96 eV.", "At a charge of 0, with two unpaired electrons and 51% of the atoms' spin on one Rh, it has 4 As at 2.43 Å, where In had 4 As at 2.63 Å. At a charge of +1, with one unpaired electron and 46% of the atoms' spin on one Rh, it has 4 As at 2.40 Å, where In had 4 As at 2.63 Å. At a charge of −1, with three unpaired electrons and 54% of the atoms' spin on one Rh, it has 4 As at 2.46 Å, where In had 4 As at 2.63 Å. At a charge of +2, it has 4 As at 2.39 Å, where In had 4 As at 2.63 Å.", "In HSE06 some of the charge is in a band at a charge of +4, so that state is left out.", "The defect's own relaxation in HSE06 gained 0.00 eV at +3, 0.00 eV at +2, 0.00 eV at +1, 0.00 eV at 0, 0.01 eV at −1, 0.02 eV at −2, 0.01 eV at −3 and 0.00 eV at −4.", "At a charge of +1 the defect can capture an electron from the conduction-band bottom, which frees 0.73 eV. The atoms then move, by 3.5 amu^½ Å in mass-weighted distance, and give 0.20 eV to phonons, so the emission peaks at 0.53 eV. Of that relaxation, 0.03 eV is the correction for the cell's size, mostly for the ions' polarisation beyond it. The motion and its forces are only those within the cell. By the forces that set off that motion, the phonons' mean energy is 23 meV, and so the Huang–Rhys factor is 8.6. That makes the band 0.16 eV wide at half its height in the cold, and 0.24 eV at 300 K. The two states' parabolas cross 0.36 eV up, which is the classical barrier to capture without light. Any error in HSE06's gap passes into these energies. Stiff modes rule the phonons' mean energy, so the Huang–Rhys factor is a lower bound. This isn't the light of a transition within Rh's own d or f shells, which wasn't calculated. This hybrid's light, as it's calculated here, wasn't checked against measurement.", "Where Rh has a partly filled d or f shell, its levels are less sure, since its starting structures and spins come from semilocal functionals, and a hybrid too can misplace such a shell. That near the valence-band top, and at so high a charge, (+2/+1) may not lie in the gap at all, given the error of the correction for the cell's size."], "on DD-RSH-CAM": ["Our DFT code then relaxed the perfect cell and twelve of the defect's structures in DD-RSH-CAM, on the same lattice but without dispersion forces. The perfect cell's atoms hardly moved. The valence-band top and the gap of 1.15 eV are DD-RSH-CAM's by our DFT code for the crystal's own cell, whose atoms were relaxed likewise, but on a k-mesh and with its symmetry kept. That hardly changed the gap. DD-RSH-CAM's share of exact exchange falls from 100% at short range to 9% at long range, which is the inverse of the crystal's electronic permittivity, and is half way between at 0.4 Å.", "At each structure's end our DFT code searched for a lower electronic state, with the net spin free. The atoms were held in that search, so it can miss a state that is lower only once they have moved. For the states that count it found none more than 0.03 eV lower.", "With r²SCAN+rVV10, VASP also relaxed the states that are stable or nearly so in a larger supercell, of 96 atoms whose images lie 14.6 Å apart, and corrected them likewise. That changed their energies by −0.37 eV at +2, −0.26 eV at +1, −0.21 eV at 0 and −0.11 eV at −1. In that cell they and the perfect crystal were last relaxed with four k-points in place of one, which by itself changed their energies by up to 0.02 eV. DD-RSH-CAM wasn't run in that cell, and its energies at those charges are given the same changes. A still larger cell might move a level by up to as much again, either way. Any other charge takes the change of the nearest one that was repeated.", "As the Fermi level rises through the gap, the defect's charge goes from +2 to +1, then 0, then −1. (+2/+1) lies 0.02 eV above the valence-band top and 1.14 eV below the conduction-band bottom. (+1/0) lies 0.25 eV above the valence-band top and 0.91 eV below the conduction-band bottom. (0/−1) lies 0.76 eV above the valence-band top and 0.39 eV below the conduction-band bottom.", "Counting from the valence-band top, the study from r²SCAN+rVV10's energies, in HSE06's gap of 1.0 eV, has (+2/+1) at 0.13 eV; (+1/0) at 0.41 eV; (0/−1) at 0.96 eV. That puts (+2/+1) 0.91 eV, (+1/0) 0.62 eV and (0/−1) 0.08 eV below HSE06's conduction-band bottom.", "At a charge of 0, with two unpaired electrons and 61% of the atoms' spin on one Rh, it has 4 As at 2.44 Å, where In had 4 As at 2.63 Å. At a charge of +1, with one unpaired electron and 59% of the atoms' spin on one Rh, it has 4 As at 2.40 Å, where In had 4 As at 2.63 Å. At a charge of −1, with three unpaired electrons and 60% of the atoms' spin on one Rh, it has 4 As at 2.47 Å, where In had 4 As at 2.63 Å. At a charge of +2, it has 4 As at 2.37 Å, where In had 4 As at 2.63 Å.", "In DD-RSH-CAM some of the charge is in a band at a charge of +4 and +3, so those are left out.", "The defect's own relaxation in DD-RSH-CAM gained 0.01 eV at +2, 0.00 eV at +1, 0.01 eV at 0, 0.03 eV at −1, 0.04 eV at −2, 0.01 eV at −3 and 0.01 eV at −4.", "At a charge of −1 the defect can capture a hole from the valence-band top, which frees 0.76 eV. The atoms then move, by 2.9 amu^½ Å in mass-weighted distance, and give 0.15 eV to phonons, so the emission peaks at 0.61 eV. Of that relaxation, 0.03 eV is the correction for the cell's size, mostly for the ions' polarisation beyond it. The motion and its forces are only those within the cell. By the forces that set off that motion, the phonons' mean energy is 21 meV, and so the Huang–Rhys factor is 7.2. That makes the band 0.13 eV wide at half its height in the cold, and 0.21 eV at 300 K. The two states' parabolas cross 0.61 eV up, which is the classical barrier to capture without light. Any error in DD-RSH-CAM's gap passes into these energies. Stiff modes rule the phonons' mean energy, so the Huang–Rhys factor is a lower bound. This isn't the light of a transition within Rh's own d or f shells, which wasn't calculated. This hybrid's light, as it's calculated here, wasn't checked against measurement.", "Where Rh has a partly filled d or f shell, its levels are less sure, since its starting structures and spins come from semilocal functionals, and a hybrid too can misplace such a shell. That near the valence-band top, and at so high a charge, (+2/+1) may not lie in the gap at all, given the error of the correction for the cell's size.", "The charge +1 is stable by only 0.12 eV, which is within this method's error, so it may not be stable at all."]}, "run_times": ["HSE06 single point, with a search for lower states, in our DFT code, 2 runs (48 atoms): 199 to 761 s each on 8 vCPUs (AMD EPYC, Intel Xeon).", "HSE06 relaxation, with a search for lower states, in our DFT code, 13 runs (48 atoms): 180 to 1,862 s each on 8 vCPUs (AMD EPYC, Intel Xeon).", "HSE06 band edges of the host in our DFT code, 2 runs (8 atoms): 14 to 26 s each on 16 vCPUs (AMD EPYC, Intel Xeon).", "HSE06 relaxation of the host's own cell in our DFT code (8 atoms): 22 s on 8 vCPUs (Intel Xeon).", "DD-RSH-CAM single point, with a search for lower states, in our DFT code, 2 runs (48 atoms): 219 to 309 s each on 8 vCPUs (AMD EPYC).", "DD-RSH-CAM relaxation, with a search for lower states, in our DFT code, 13 runs (48 atoms): 167 to 1,298 s each on 8 vCPUs (AMD EPYC, Intel Xeon).", "DD-RSH-CAM band edges of the host in our DFT code, 2 runs (8 atoms): 13 to 25 s each on 16 vCPUs (AMD EPYC, Intel Xeon).", "DD-RSH-CAM relaxation of the host's own cell in our DFT code (8 atoms): 57 s on 8 vCPUs (Intel Xeon).", "HSE06 single point of a reference in our DFT code, 2 runs (1 atoms): 16 to 24 s each on 8 vCPUs (AMD EPYC).", "r²SCAN+rVV10 single point, with a search for lower states, in our DFT code, 5 runs (48 atoms): 118 to 288 s each on 8 vCPUs (AMD EPYC, Intel Xeon).", "r²SCAN+rVV10 single point of a reference in our DFT code, 2 runs (1 atoms): 3 s each on 8 vCPUs (AMD EPYC).", "G₀W₀ of the host in our DFT code (8 atoms): 19 s on 16 vCPUs (Intel Xeon).", "G₀W₀ of a doped supercell in our DFT code (48 atoms): 73 s on 16 vCPUs (AMD EPYC)."]}